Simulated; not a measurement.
{"formula": "Ga2S3", "space_group": "Imm2", "property": "point defect", "of": {"defect": "Cr on Ga's site"}, "method": {"name": "HSE06 supercell at one k-point, with the atoms held where r²SCAN left them after a search in PBEsol, and corrected for its size", "program": "VASP 6.6.1, with our DFT code for the band gap and the permittivities, and pydefect 0.10.1 for the correction", "known_error": "Twelve levels of V to Ni in five semiconductors, none an oxide or halide, lay 0.2 eV too near the valence band on average and up to 0.75."}, "notes": ["Charges from +3 to −3 were calculated, in a supercell of 50 atoms whose images lie 11.1 Å apart. There, at one mean-value k-point, away from Γ, VASP relaxed 39 defect structures with PBEsol, and then, with r²SCAN, the best at each charge that the defect held. A relaxation stops, often at its first step in the second functional, once it is predicted to gain under 4 meV more in the first or 8 meV in the second, and that gain is counted. One that runs out of steps may have up to 50 meV left. The size correction (after Kumagai and Oba) uses a static permittivity of 7.8 to 11.1 by axis.", "Where Cr has a partly filled d or f shell, its levels are less sure, since its structures and spins come from semilocal functionals, and a hybrid too can misplace such a shell.", "Only the nearest neighbours are listed, so longer bonds may be left out.", "The remaining notes are on the crystal's structure and ground state.", "The gap in r²SCAN is typically 20 to 30% too narrow, by our tests."], "caution": "Some of these results are doubtful; see the notes after them.", "structure": {"cell": {"a": 3.677, "b": 11.139, "c": 5.365}, "sites": [["Ga", "4d", 0, 0.1592, 0], ["S", "2a", 0, 0, 0.2434], ["S", "4d", 0, 0.3337, 0.236]], "relaxed_in": "r²SCAN", "starting_structure": "a calculated one from the Alexandria database"}, "values": {"host_band_gap_eV": 2.58, "stable_charges": [0, -1], "transition_levels": [{"charges": "0/-1", "above_valence_band_eV": 1.08, "below_conduction_band_eV": 1.51}]}, "ground_state": {"method": "r²SCAN", "program": "our DFT code", "energy_above_hull_meV_per_atom": 0, "magnetic_order": "none"}, "notes_on_the_results": {"notes": ["VASP then ran HSE06 on six of the defect's structures and on the perfect cell, with the atoms held. Those are the states that were stable in r²SCAN or might become so, with any other spin that lay lowest in PBEsol but that neither of the two could hold, and the hybrid hasn't tested any other charge. The valence-band top is the perfect cell's highest level, moved by r²SCAN's step from its k-point to the true top, and the gap of 2.6 eV is HSE06's by our DFT code.", "As the Fermi level rises through the gap, the defect's charge goes from 0 to −1. (0/−1) lies 1.08 eV above the valence-band top and 1.51 eV below the conduction-band bottom. No positive state was found to be stable in the gap (though the crossing (+1/0) lies only 0.02 eV inside the valence band).", "Counting from the valence-band top, the study from r²SCAN's energies, in the same gap, has (+1/0) at 0.34 eV; (0/−1) at 1.36 eV; (−1/−2) at 2.52 eV.", "At a charge of 0, with three unpaired electrons and 88% of the atoms' spin on one Cr, it has 4 S at 2.18 to 2.33 Å, where Ga had 4 S at 2.20 to 2.32 Å. At a charge of −1, with four unpaired electrons and 93% of the atoms' spin on one Cr, it has 4 S at 2.25 to 2.48 Å, where Ga had 4 S at 2.20 to 2.32 Å.", "In HSE06 some of the charge is in a band at a charge of +3, so that state is left out.", "HSE06 often makes so wide a gap too narrow, by a few tenths of an eV or, in the widest, by over 2 eV, so levels may lie further from one edge or both than is given, and one just inside the true gap may be missed.", "Another form of this crystal is 3 meV per atom lower, so this one may be unstable to a distortion that this supercell can't hold."]}, "run_times": {"this_property": ["Our DFT code, r²SCAN single point (5 atoms, 72 k-points): 5 s on 4 vCPUs (AMD EPYC).", "Our DFT code, HSE06 single point with band energies (5 atoms, 72 k-points, bands at 2 k-points): 21 s on 16 vCPUs (AMD EPYC).", "Our DFT code, r²SCAN single point with band energies (5 atoms, 243 k-points, bands at 4 k-points): 7 s on 4 vCPUs (AMD EPYC).", "Our DFT code, r²SCAN DFPT Γ-point phonons, permittivity and Born charges with their ground state (5 atoms, 128 k-points, further k-points of its own for the field's response): 19 s on 16 vCPUs (AMD EPYC).", "pydefect, finite-size charge corrections, 45 runs: 2 to 4 s each on 4 vCPUs, summing to 1.8 min.", "Its runs, timed or not, include those on the perfect crystal, and the semilocal search for the defect's structures."]}}